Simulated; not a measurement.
{"formula": "Pt2Cu3Ga", "space_group": "Pmm2", "property": "optical response and colour of a metal", "method": {"name": "r²SCAN", "program": "dft", "known_error": "In our tests on 21 metals, its reflectance near 633 nm missed the measured one by 4 percentage points in the median, but by 19 to 28 in copper, TiN and AuAl₂, and in an earlier test by 38 in VN."}, "notes": ["The spectrum is that of independent particles, without local fields or spin–orbit coupling. The free electrons' damping isn't calculated, but taken as 0.1 eV. The transitions between bands are smeared by 0.1 eV, and their lifetimes, which would smooth peaks and dips, are left out.", "A reflectance is a flat surface's at normal incidence, and the colour is that of its mirror reflection in daylight. They and ε are means over polarisations. The film is free-standing and has that mean ε, and the sunlight is AM1.5G. The sphere is far smaller than the wavelength, and a value for a range is a mean over photon energy.", "r²SCAN puts the filled d bands of Cu too high, so any transitions from them begin too low, in a true metal by some tenths of an eV.", "The lowest plasmon is taken as the first energy at which ε₁ rises through zero with an ε₂ under 2, or under 5 if that zero is sharp. The strongest peak of energy loss can lie far higher. Over 8 eV ε₁ often grazes zero, so the plasmon can be many eV wide, and another zero could have counted. Its energy hasn't been tested against measurement."], "values": {"unscreened_plasma_energy_of_free_electrons_eV": 5.76, "least_unscreened_plasma_energy_over_polarisations_eV": 5.16, "polarisation_of_plasmon_and_onset": "along b", "lowest_plasmon_eV": 14.1, "interband_onset_eV": null, "reflectance_percent": {"450 nm": 53, "550 nm": 60, "633 nm": 61, "650 nm": 61}, "permittivity_at_633_nm": {"ε1": -3.8, "ε2": 23}, "interband_ε2": {"0.5 eV": 42, "0.75 eV": 36, "1 eV": 30, "1.25 eV": 24, "1.5 eV": 20, "2 eV": 22, "3 eV": 10, "5 eV": 6.5}, "plasmonic_quality_−ε1/ε2_at_633_nm": 0.16, "colour_CIELAB": {"L*": 82, "a*": -2, "b*": 6, "C*": 6}, "sunlight_absorbed_by_an_opaque_piece_percent": 37, "daylight_through_a_10_nm_film_percent": 24, "width_of_hyperbolic_range_eV": 0.0, "absorption_of_a_small_sphere_in_water_um2_per_um3": {"400 to 700 nm": 19, "700 to 1350 nm": 5.1}, "mean_interband_ε2_from_800_to_2500_nm": 30}, "structure": {"cell": {"a": 2.736, "b": 4.106, "c": 7.102}, "sites": [["Pt", "1a", 0, 0, 0], ["Pt", "1b", 0, 0.5, 0.4886], ["Cu", "1c", 0.5, 0, 0.3344], ["Cu", "1c", 0.5, 0, 0.6634], ["Cu", "1d", 0.5, 0.5, 0.8219], ["Ga", "1d", 0.5, 0.5, 0.1604]], "relaxed_in": "r²SCAN", "starting_structure": "a calculated one from the Alexandria database"}, "ground_state": {"method": "r²SCAN", "program": "dft", "energy_above_hull_meV_per_atom": 107, "magnetic_order": "none"}, "notes_on_the_results": {"notes": ["The free electrons' plasma energy is 5.76 eV (5.2 along a, 6.2 along b and 5.9 along c). The plasmon is given for light polarised along b, where the crystal conducts best. That polarisation's ε₁ first rises through zero at 4.62 eV, but with an ε₂ of 5.3 that is too damped to count as a plasmon. The lowest zero that is sharp, or has little loss, is the plasmon at 14.10 eV.", "Up to 8 eV, the mean ε₂ of the transitions between bands has local peaks of 42 at 0.6 eV and 7.7 at 6.0 eV. For light polarised along b, the ε₂ of the transitions between bands is already over 1 at 0.3 eV, the lowest energy that is looked at, so no onset is given. A clear window, in which it stays under 1 just above the plasmon, is looked for only where the plasmon lies under 5 eV.", "At 633 nm, by axis, ε is 3.5 + 33i along a, −8.2 + 19i along b and −6.7 + 18i along c. Depending on the polarisation, it reflects 60% along a, 63% along b and 60% along c, a contrast of 3 points.", "The absorption of a small sphere of it in water has no strong, clear peak between 0.5 and 5 eV, but rises to 52 μm² per μm³ by 5 eV. The sphere's plasmon needs ε₁ near −3.5 and a small ε₂.", "From 6.37 eV to 8 eV, the highest that is looked at, ε₁ is negative for one polarisation and positive for another, and that is the widest of several such stretches. But to count as hyperbolic it has to be larger in size than ε₂ in both, and no such range is 0.05 eV wide. Within that stretch it comes nearest at 6.93 eV, where ε is −0.75 + 8.0i along a, 0.36 + 6.3i along b and 0.59 + 6.2i along c."]}, "run_times": {"this_property": ["r²SCAN single point with independent-particle optics (6 atoms, 780 k-points, 390-point k-mesh for the optics, 92 bands, k·p interpolation between the k-points): 65 s on 4 vCPUs (AMD EPYC)."]}}